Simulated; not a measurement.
{"material": "amorphous SiO₂/largely crystalline HfO₂ with an oxide layer of 75% Ta and 25% Pm", "family": "dipole layers between amorphous silica and largely crystalline hafnia", "design": {"dopant": "Pm", "codopant": "Ta", "share": 75}, "added_cations_1e14_per_cm2": {"Pm": 1.81, "Ta": 5.44}, "method": "Learned potentials made this structure. NEP89 quenched the two films, and PET-MAD relaxed them, and then, with every mass set to 25 u, melted the middle of the stack at 5000 K, held it at 3200 K for 4.5 ps, cooled it to 1400 K in 9 ps and then to 100 K, and relaxed it. r²SCAN in our DFT code at 500 eV (PAW, Γ point, dipole correction) then relaxed it for up to 12 steps, towards 0.12 eV/Å. Atoms tagged 0 stayed where the potentials put them, and those tagged 2 moved as one body. The undoped stacks' and crystalline oxides' values were calculated beforehand in our DFT code, with the same PAW files. A threshold shift is the vacuum step of a blank, which is the same stack with a layer of HfO₂, less this stack's. The learned potential is poor for open 4f shells, so it melted La in place of Pm, and only the DFT relaxation tells the two apart. There Pm is trivalent, with its 4f electrons held in the core, so their levels are left out of the gap.", "check_against_measurements": "This method missed its check: for six elements, differences between mean shifts were 0.32 V off, where 0.25 was allowed and predicting no change gives 0.44. That supports a large change's direction, and not its size. The other quantities are unchecked. No measured shift was compared for Pm.", "limits": "There is no silicon channel, gate metal or fixed charge, and the layer was put at the interface by hand. The potentials have no explicit long-range electrostatics. PET-MAD's energies favour large dipoles more than r²SCAN's do, so it probably exaggerates differences between layers. The slab's free faces can set its gap. The melt's height is fixed by an assumed volume for each oxide, which the added thickness mostly repeats.", "note": "This is one small glass. Its step scatters from glass to glass by 0.6 to 1.2 V, depending on the layer, so only the mean of many is a prediction. A state's shares are as our DFT code divides it among the atoms, and another division would give other shares.", "caution": "Some of these results are doubtful; see the notes after them.", "zero_of_the_shifts": "The blank only adds HfO₂ to HfO₂, which should shift nothing, yet its vacuum step lies 0.26 ± 0.05 V from that of the stack with no layer, for an unknown cause. So the zero of these shifts is unsure by about that much, and those from the blank were mostly more negative than the measured ones. This layer's mean shift is negative from the blank and positive from the stack with no layer, so the calculation doesn't show which way it moves a threshold.", "threshold_shift_of_all_cells_V": {"mean": -0.23, "standard_error": 0.068, "cells": 128, "mean_from_the_stack_with_no_layer": 0.035}, "r2SCAN": {"vacuum_step_hafnia_less_silica_eV": -1.182, "slab_gap_eV": 3.933, "highest_filled_state_shares": {"O": 0.94, "Si": 0.01, "Hf": 0.01, "Ta": 0.04, "Pm": 0.0}, "lowest_empty_state_shares": {"O": 0.35, "Si": 0.0, "Hf": 0.06, "Ta": 0.57, "Pm": 0.02}, "threshold_shift_V": -0.821, "largest_force_left_eV_per_angstrom": 0.515, "dopants": {"Pm": {"effective_coordination_number": 5.56, "oxygen_bond_angstrom": 2.383, "share_of_its_oxygens_on_Si": 0.55, "share_of_its_oxygens_on_Hf": 0.55}, "Ta": {"effective_coordination_number": 5.26, "oxygen_bond_angstrom": 1.968, "share_of_its_oxygens_on_Si": 0.3, "share_of_its_oxygens_on_Hf": 0.67}}, "Si_O_Si_bridges": 43, "oxygens_on_one_Si": 10, "O_O_bonds": 0}, "structure_from_the_learned_potentials": {"cell_angstrom": [10.5, 10.5, 30.0], "elements": "O O Si O Si Si Si O O O O Si O O O O O O O Si O Si O Si O Si Si O O Si O Si O O O O O Si O O Si O Si Si O O Si O O O O Si Si O O O Si O Si O O O O O O O O Si O Si Si O Hf O O Hf O Hf O O Hf O Hf O O O O O Hf Hf O O Hf O O O O Hf O O Hf O O O O O O O Hf Hf O O O O Hf O Hf O Hf Hf O O Hf Hf Hf O O Hf O O Hf O Hf O O O O Hf O Hf O O O O Ta O O O O O Ta O O O Ta O O Pm O O Pm Ta Ta O O O O O O Ta", "tags": "01110001101101101001010101101101101111000100010111111011000110001001110122111111122221211221121121211211112212212122222112221121222221112211212111111111111111111111111111", "positions_angstrom": [[1.367, 3.552, 9.099], [1.241, 5.061, 11.263], [6.97, 4.746, 9.597], [4.58, 3.742, 11.813], [2.68, 0.043, 7.304], [1.785, 3.06, 7.603], [7.221, 2.867, 5.988], [4.248, 8.984, 13.017], [6.179, 10.038, 11.415], [1.906, 1.447, 7.536], [8.249, 1.074, 10.848], [3.823, 7.634, 12.261], [5.672, 4.278, 8.691], [1.332, 9.509, 13.953], [4.679, 6.315, 12.686], [3.459, 10.0, 8.65], [3.24, 3.015, 13.989], [0.466, 3.497, 6.678], [2.461, 7.602, 8.63], [9.736, 5.961, 14.772], [6.526, 1.433, 5.587], [1.585, 9.119, 15.481], [8.234, 2.994, 7.34], [7.579, 10.126, 10.596], [9.153, 5.465, 6.61], [5.523, 5.016, 12.194], [7.598, 3.687, 14.065], [6.089, 9.77, 6.821], [8.721, 9.028, 10.912], [5.289, 10.236, 12.781], [8.081, 5.749, 8.928], [10.33, 9.079, 10.894], [10.207, 2.899, 11.083], [5.876, 3.805, 6.201], [10.09, 3.096, 16.566], [0.225, 7.569, 11.399], [6.331, 5.494, 10.89], [1.172, 3.503, 10.724], [10.291, 7.312, 7.923], [7.688, 7.738, 7.398], [4.943, 3.433, 7.511], [0.073, 1.151, 14.598], [8.811, 6.591, 7.731], [9.366, 3.856, 6.458], [3.839, 0.305, 6.156], [3.802, 8.087, 10.726], [5.399, 0.698, 6.553], [2.31, 2.602, 11.486], [7.27, 7.652, 12.967], [6.339, 4.53, 13.503], [2.375, 7.033, 12.701], [0.992, 6.39, 12.155], [8.62, 2.586, 11.25], [5.242, 8.067, 8.611], [7.775, 3.502, 10.235], [0.332, 5.854, 13.564], [3.756, 8.474, 9.182], [8.5, 3.417, 5.068], [6.584, 8.789, 7.988], [4.405, 1.121, 12.597], [6.274, 10.128, 14.06], [1.533, 9.385, 7.007], [3.312, 3.668, 7.301], [7.314, 9.8, 9.037], [0.056, 3.82, 19.111], [0.505, 9.265, 9.4], [5.182, 1.82, 7.743], [10.487, 10.358, 13.545], [8.211, 2.834, 12.82], [3.632, 2.582, 12.481], [1.046, 8.33, 8.186], [0.242, 10.309, 11.906], [8.417, 9.649, 23.397], [4.919, 0.584, 24.925], [4.773, 6.822, 21.206], [1.646, 0.298, 19.654], [1.487, 9.464, 21.181], [4.638, 5.165, 18.404], [8.511, 9.418, 21.299], [3.566, 1.263, 19.656], [10.128, 2.674, 20.829], [10.164, 5.517, 23.116], [1.412, 4.398, 23.401], [3.167, 0.261, 23.113], [3.165, 5.508, 23.107], [1.348, 7.945, 17.925], [10.167, 0.266, 23.105], [4.959, 3.726, 21.343], [1.473, 5.437, 19.642], [6.667, 6.984, 24.498], [1.415, 0.583, 24.926], [2.12, 7.577, 15.583], [5.056, 10.32, 19.104], [1.412, 3.025, 24.876], [5.114, 3.954, 16.664], [1.448, 4.217, 21.271], [4.912, 3.026, 24.879], [9.873, 7.814, 17.292], [3.164, 2.982, 22.919], [0.173, 9.516, 16.249], [6.826, 2.947, 20.78], [8.414, 5.836, 24.932], [2.851, 9.77, 16.288], [10.235, 0.949, 19.617], [1.312, 6.919, 20.953], [1.51, 1.733, 21.07], [10.165, 8.24, 22.919], [6.666, 8.238, 22.915], [6.488, 7.706, 20.824], [10.166, 6.987, 24.504], [4.916, 5.835, 24.921], [3.186, 6.661, 19.119], [10.167, 2.99, 22.918], [8.441, 4.064, 21.208], [3.167, 6.981, 24.494], [3.166, 8.234, 22.91], [10.167, 1.733, 24.499], [6.668, 0.265, 23.108], [6.667, 1.731, 24.503], [3.175, 2.91, 20.818], [8.415, 1.611, 21.038], [8.417, 0.583, 24.925], [1.416, 9.648, 23.397], [3.166, 1.731, 24.504], [9.888, 7.865, 20.816], [3.058, 4.139, 19.229], [8.415, 8.278, 24.871], [3.18, 7.992, 20.822], [4.915, 8.276, 24.869], [8.418, 3.025, 24.873], [4.915, 4.393, 23.4], [6.667, 5.513, 23.109], [8.416, 4.4, 23.403], [4.899, 9.416, 21.059], [5.347, 1.225, 17.334], [10.28, 6.201, 18.792], [1.418, 8.277, 24.87], [4.917, 9.647, 23.397], [6.514, 1.127, 19.688], [8.378, 0.089, 19.601], [1.418, 5.836, 24.927], [5.0, 8.806, 17.591], [6.661, 2.986, 22.922], [8.263, 6.34, 17.418], [3.132, 8.001, 17.4], [6.824, 9.047, 19.224], [3.13, 9.297, 19.111], [8.668, 4.784, 14.593], [9.192, 7.438, 15.042], [9.03, 9.76, 13.808], [6.733, 7.726, 17.392], [6.044, 6.543, 18.884], [5.863, 3.59, 18.989], [8.27, 6.818, 20.89], [10.203, 1.224, 16.563], [0.018, 5.698, 16.207], [7.17, 2.806, 15.378], [2.818, 5.282, 15.014], [8.108, 8.892, 16.913], [9.652, 8.869, 19.07], [3.212, 1.894, 16.153], [7.548, 8.612, 14.372], [9.531, 4.644, 17.67], [8.633, 0.91, 17.511], [8.029, 3.621, 17.992], [6.35, 7.522, 15.594], [4.023, 6.365, 16.814], [1.298, 1.108, 17.568], [2.383, 3.844, 16.488], [6.43, 2.762, 17.205]]}, "structure_after_r2SCAN": {"cell_angstrom": [10.5, 10.5, 30.0], "elements": "O O Si O Si Si Si O O O O Si O O O O O O O Si O Si O Si O Si Si O O Si O Si O O O O O Si O O Si O Si Si O O Si O O O O Si Si O O O Si O Si O O O O O O O O Si O Si Si O Hf O O Hf O Hf O O Hf O Hf O O O O O Hf Hf O O Hf O O O O Hf O O Hf O O O O O O O Hf Hf O O O O Hf O Hf O Hf Hf O O Hf Hf Hf O O Hf O O Hf O Hf O O O O Hf O Hf O O O O Ta O O O O O Ta O O O Ta O O Pm O O Pm Ta Ta O O O O O O Ta", "tags": "01110001101101101001010101101101101111000100010111111011000110001001110122111111122221211221121121211211112212212122222112221121222221112211212111111111111111111111111111", "positions_angstrom": [[1.367, 3.552, 9.099], [1.369, 5.163, 11.098], [6.969, 4.754, 9.595], [4.558, 3.868, 11.889], [2.68, 0.043, 7.304], [1.785, 3.06, 7.603], [7.221, 2.867, 5.988], [4.316, 9.094, 12.988], [6.208, 10.206, 11.388], [1.906, 1.447, 7.536], [8.364, 1.105, 10.736], [3.938, 7.71, 12.27], [5.672, 4.278, 8.691], [1.518, 9.815, 13.766], [4.82, 6.427, 12.739], [3.459, 10.0, 8.65], [3.157, 3.164, 14.024], [0.466, 3.497, 6.678], [2.461, 7.602, 8.63], [9.892, 5.982, 14.578], [6.526, 1.433, 5.587], [1.754, 9.368, 15.283], [8.234, 2.994, 7.34], [7.617, 10.184, 10.569], [9.153, 5.465, 6.61], [5.588, 5.084, 12.241], [7.737, 3.7, 13.988], [6.089, 9.77, 6.821], [8.742, 9.068, 10.902], [5.361, 10.352, 12.782], [8.081, 5.749, 8.928], [10.343, 9.14, 10.874], [10.25, 3.011, 11.069], [5.876, 3.805, 6.201], [10.204, 3.247, 16.314], [0.292, 7.659, 11.424], [6.35, 5.504, 10.89], [1.225, 3.566, 10.711], [10.291, 7.312, 7.923], [7.688, 7.738, 7.398], [4.943, 3.433, 7.511], [0.1, 1.381, 14.356], [8.811, 6.591, 7.731], [9.366, 3.856, 6.458], [3.839, 0.305, 6.156], [3.846, 8.123, 10.728], [5.399, 0.698, 6.553], [2.341, 2.668, 11.51], [7.436, 7.766, 12.768], [6.44, 4.53, 13.491], [2.489, 7.064, 12.662], [1.125, 6.449, 12.039], [8.678, 2.618, 11.177], [5.242, 8.067, 8.611], [7.785, 3.505, 10.184], [0.499, 5.785, 13.398], [3.756, 8.474, 9.182], [8.5, 3.417, 5.068], [6.584, 8.789, 7.988], [4.46, 1.257, 12.726], [6.408, 10.172, 14.003], [1.533, 9.385, 7.007], [3.312, 3.668, 7.301], [7.314, 9.8, 9.037], [0.302, 3.861, 18.846], [0.505, 9.265, 9.4], [5.182, 1.82, 7.743], [10.589, 10.536, 13.379], [8.268, 2.831, 12.731], [3.632, 2.693, 12.54], [1.046, 8.33, 8.186], [0.29, 10.445, 11.751], [8.691, 9.551, 23.021], [5.193, 0.486, 24.548], [5.03, 6.76, 20.748], [1.872, 0.195, 19.216], [1.716, 9.389, 20.768], [4.65, 4.964, 17.705], [8.75, 9.347, 20.929], [3.787, 1.218, 19.187], [10.393, 2.595, 20.461], [10.438, 5.419, 22.739], [1.686, 4.3, 23.025], [3.441, 0.163, 22.736], [3.439, 5.41, 22.73], [1.539, 8.382, 17.727], [10.441, 0.168, 22.728], [5.255, 3.557, 21.003], [1.746, 5.35, 19.344], [6.941, 6.886, 24.121], [1.689, 0.485, 24.549], [2.093, 7.762, 15.371], [5.302, 10.274, 18.695], [1.686, 2.927, 24.499], [5.383, 3.592, 16.278], [1.69, 4.078, 20.941], [5.186, 2.928, 24.503], [10.131, 7.898, 16.966], [3.438, 2.884, 22.543], [0.312, 9.757, 16.012], [7.12, 2.986, 20.335], [8.688, 5.738, 24.555], [3.08, 9.943, 16.028], [10.457, 0.902, 19.104], [1.609, 6.827, 20.651], [1.738, 1.608, 20.628], [10.439, 8.141, 22.542], [6.94, 8.14, 22.538], [6.737, 7.681, 20.494], [10.44, 6.889, 24.127], [5.19, 5.737, 24.544], [3.314, 6.649, 18.603], [10.441, 2.892, 22.541], [8.743, 4.02, 20.869], [3.441, 6.883, 24.118], [3.44, 8.136, 22.534], [10.441, 1.635, 24.123], [6.942, 0.167, 22.731], [6.941, 1.633, 24.126], [3.454, 2.785, 20.478], [8.645, 1.554, 20.639], [8.691, 0.485, 24.549], [1.69, 9.55, 23.02], [3.44, 1.633, 24.127], [10.156, 7.781, 20.421], [3.41, 4.192, 19.121], [8.689, 8.18, 24.494], [3.436, 7.912, 20.444], [5.189, 8.178, 24.492], [8.692, 2.927, 24.496], [5.189, 4.295, 23.024], [6.941, 5.414, 22.733], [8.69, 4.302, 23.026], [5.193, 9.372, 20.747], [5.513, 1.037, 16.941], [10.606, 6.289, 18.484], [1.692, 8.179, 24.493], [5.191, 9.549, 23.02], [6.803, 1.2, 19.103], [8.615, 0.04, 19.236], [1.692, 5.738, 24.55], [5.207, 8.792, 17.184], [6.935, 2.888, 22.545], [8.537, 6.335, 17.14], [3.328, 8.056, 17.072], [7.016, 8.991, 18.874], [3.481, 9.26, 18.817], [8.79, 4.856, 14.415], [9.44, 7.496, 14.778], [9.179, 9.86, 13.686], [6.902, 7.661, 17.082], [6.135, 6.374, 18.299], [5.95, 3.532, 18.601], [8.51, 6.765, 20.47], [10.325, 1.37, 16.295], [0.278, 5.728, 15.952], [7.536, 2.756, 15.281], [2.627, 5.416, 14.903], [8.302, 8.878, 16.577], [9.783, 8.844, 18.735], [3.52, 2.073, 16.086], [7.71, 8.675, 14.208], [9.665, 4.706, 17.498], [8.644, 1.076, 17.152], [8.263, 3.607, 18.047], [6.574, 7.427, 15.29], [4.127, 6.481, 16.238], [1.531, 1.345, 17.151], [2.887, 4.22, 16.691], [6.763, 2.483, 17.081]]}, "notes_on_the_results": {"known_limit": "Where our DFT code holds a lanthanide's 4f shell in the core, it uses pslibrary's PAW files with an added f projector. That projector was set by agreement with VASP, so a repeat in VASP isn't wholly independent. "}, "run_times": ["melt and quench of 2 cells with the learned potential PET-MAD, 64 runs (170 atoms): 2,063 to 6,745 s each on 4 vCPUs (AMD EPYC, Intel Xeon).", "r²SCAN relaxation in our DFT code, 128 runs (170 atoms): 132 to 729 s each on 16 vCPUs (AMD EPYC, Intel Xeon).", "HSE06 single point in our DFT code, 4 runs (170 atoms): 686 to 1,830 s each on 16 vCPUs (AMD EPYC, Intel Xeon)."]}